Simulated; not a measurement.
{"formula": "InAsF6", "space_group": "R-3", "property": "Seebeck coefficient against doping and temperature", "of": {"carriers": "electrons"}, "method": {"name": "Boltzmann equation at a constant relaxation time, on r²SCAN's bands with spin–orbit coupling", "program": "The DFT code and BoltzTraP2 26.3.1", "known_error": "In our only tests with gaps over 1 eV in r²SCAN, on three oxides and TiCoSb, whose gaps reach 2.2 eV, it fell short of all 14 measured coefficients, typically by a third."}, "notes": ["BoltzTraP2 interpolated the bands from 372 k-points that symmetry leaves distinct, and misses further points near the edges by about 1 meV.", "Each mass is that of one parabolic band with as many electrons and the same conductivity or Seebeck coefficient.", "The values without an axis are for grains of all orientations side by side.", "While one sign of carrier conducts, the coefficient depends on how the relaxation time changes with energy, and not on its length. The second set of values has scattering in proportion to the density of states, which in doped crystals missed measurements by more, nearly always falling short, and sometimes had the wrong sign.", "The highest power factor is sought among the dopings of 10¹⁷ to 10²¹ per cm³ that give the coefficient the carriers' own sign, and leave the Fermi level within 0.5 eV of the gap.", "Doping only moves the Fermi level in the static crystal's bands, which is crude at 10²¹ per cm³. Phonon drag and polarons are left out, and whether the crystal can be so doped or so heated isn't calculated.", "The remaining notes are on the crystal's structure and ground state.", "The gap of a halide in r²SCAN is typically 25 to 35% too narrow, by our tests."], "values": {"net_doping_per_cm3": [1e+18, 1e+19, 1e+20, 1e+21], "seebeck_coefficient_microvolt_per_K": {"300 K": [-567, -370, -183, -55], "600 K": [-660, -462, -268, -104], "900 K": [-715, -516, -320, -142]}, "seebeck_coefficient_with_scattering_by_density_of_states_microvolt_per_K": {"300 K": [-513, -317, -138, -24], "600 K": [-602, -404, -212, -52], "900 K": [-653, -455, -259, -82]}, "seebeck_coefficient_by_axis_microvolt_per_K": {"a": {"300 K": [-568, -370, -184, -57], "600 K": [-662, -464, -270, -108], "900 K": [-719, -520, -324, -146]}, "c": {"300 K": [-564, -367, -180, -50], "600 K": [-652, -454, -260, -91], "900 K": [-701, -502, -306, -123]}}, "conductivity_over_relaxation_time_1e18_per_ohm_m_s": {"300 K": [0.033, 0.33, 3.3, 28], "600 K": [0.031, 0.31, 3.0, 26], "900 K": [0.027, 0.27, 2.7, 24]}, "conductivity_over_relaxation_time_by_axis_1e18_per_ohm_m_s": {"a": {"300 K": [0.038, 0.38, 3.7, 33], "600 K": [0.035, 0.35, 3.5, 31], "900 K": [0.032, 0.32, 3.2, 28]}, "c": {"300 K": [0.024, 0.24, 2.4, 19], "600 K": [0.022, 0.22, 2.1, 17], "900 K": [0.018, 0.18, 1.8, 15]}}, "fermi_level_above_the_conduction_band_bottom_eV": {"300 K": [-0.11, -0.04, 0.03, 0.18], "600 K": [-0.27, -0.15, -0.02, 0.17], "900 K": [-0.46, -0.28, -0.09, 0.14]}, "conductivity_mass_in_electron_masses": {"300 K": [0.84, 0.84, 0.86, 0.99], "600 K": [0.92, 0.92, 0.93, 1.1], "900 K": [1.0, 1.0, 1.0, 1.2]}, "seebeck_mass_in_electron_masses": {"300 K": [1.8, 1.8, 1.8, 1.9], "600 K": [1.8, 1.8, 1.8, 1.9], "900 K": [1.8, 1.8, 1.9, 1.9]}, "highest_power_factor_over_relaxation_time_1e10_W_per_m_K2_s": {"300 K": 12, "600 K": 31, "900 K": 48}, "doping_at_that_power_factor_per_cm3": {"300 K": 2e+20, "600 K": 5e+20, "900 K": 8e+20}, "seebeck_coefficient_at_that_power_factor_microvolt_per_K": {"300 K": -137, "600 K": -144, "900 K": -158}, "gap_of_these_bands_eV": 4.01}, "structure": {"cell": {"a": 7.447, "c": 7.561}, "sites": [["In", "3a", 0, 0, 0], ["As", "3b", 0, 0, 0.5], ["F", "18f", 0.0593, 0.2128, 0.6344]], "relaxed_in": "r²SCAN", "starting_structure": "a calculated one from the Materials Project"}, "ground_state": {"method": "r²SCAN", "program": "dft", "energy_above_hull_meV_per_atom": 279, "magnetic_order": "none"}, "notes_on_the_results": {"notes": ["The bands have a gap of 4.01 eV, against a gap of 4.02 eV without spin–orbit coupling.", "Within 0.3 eV of their bottom, the conduction bands have minima at the zone-boundary point k = (0.5, 0, 0.5) (3 valleys). Here k is in the reciprocal axes of the conventional cell. Valleys with a barrier of under 15 meV between them count as one."]}, "run_times": {"this_property": ["r²SCAN+SOC single point with band energies, 3 runs (8 atoms, 81 k-points): from 7 s (bands at 60 k-points) to 24 s (bands at 296 k-points) on 16 vCPUs (AMD EPYC), summing to 40 s.", "BoltzTraP2, band interpolation and Boltzmann transport (8 atoms, 2 bands, 372 irreducible k-points): 5 s on 4 vCPUs (AMD EPYC).", "BoltzTraP2, band interpolation and search for valleys (8 atoms, 2 bands, 372 irreducible k-points): 4 s on 4 vCPUs (AMD EPYC).", "Together these used 11 vCPU-minutes."]}}